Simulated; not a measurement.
{"formula": "Mn4Co11Ge5", "space_group": "R-3m", "property": "relaxed structure and formation energy", "method": {"name": "r²SCAN", "program": "dft", "known_error": "On magnetic metals in our tests, it missed measured formation enthalpies by 0.08 eV per atom and volumes by 2% on average. Its competing phases and elements may have used one too. Put on one zero, their energies agreed within 0.13 meV per atom in nine of ten, but about one magnetic run in fifty ended in another state."}, "notes": ["A learned potential took the relaxation's first steps, and DFT finished it. No distortion of lower symmetry was looked for, except any that an order of spins or orbitals brings, so the crystal may be unstable against one.", "The hull is built from a list of measured and predicted phases of these elements, in the same method. Most of those were relaxed by a learned potential and then loosely by DFT, which in a few left the potential's cell as it was.", "In our tests the cohesive energies of 22 transition metals missed by 0.4 eV per atom on average, and a compound carries its elements' errors in proportion.", "The states at the Fermi level are averaged over about 0.1 eV.", "A label such as Mn1 counts that element's sites, in the structure's order.", "The formation energy is relative to antiferromagnetic δ-Mn (lower in r²SCAN than its usual form), ferromagnetic fcc Co (lower in r²SCAN than its usual form) and diamond Ge.", "Our list of phases has no other structure of this formula, so none was compared.", "The relaxed crystal is itself among the listed phases, one from the Materials Project.", "r²SCAN puts the magnetic metals Cr, Fe and Co too low in energy beside many of their compounds, so one that has been made can seem unstable, most of all where that element is among its competing phases. In our tests, the formation energies of CoSb, Co₂P, Zr₂Co, HfCo₂, FeGe, FeSi and Cr₃Si lay about 0.1 to 0.2 eV per atom above measured ones, but those of Pt's alloys with Cr or Fe (CrPt₃, FePt, FePt₃ and Fe₃Pt) lay about as far below.", "r²SCAN can give a metal moments that are too large, or that the real one lacks, and can choose the wrong order."], "structure": {"cell": {"a": 4.024, "c": 49.3}, "sites": [["Mn", "6c", 0, 0, 0.1999], ["Mn", "6c", 0, 0, 0.4], ["Co", "3a", 0, 0, 0], ["Co", "6c", 0, 0, 0.0487], ["Co", "6c", 0, 0, 0.1501], ["Co", "6c", 0, 0, 0.2499], ["Co", "6c", 0, 0, 0.3489], ["Co", "6c", 0, 0, 0.45], ["Ge", "3b", 0, 0, 0.5], ["Ge", "6c", 0, 0, 0.1001], ["Ge", "6c", 0, 0, 0.2989]], "relaxed_in": "r²SCAN", "before_relaxation": {"source": "a calculated one from the Materials Project", "space_group": "R-3m", "cell": {"a": 4.054, "c": 49.53}, "sites": [["Mn", "6c", 0, 0, 0.2], ["Mn", "6c", 0, 0, 0.3999], ["Co", "3a", 0, 0, 0], ["Co", "6c", 0, 0, 0.0498], ["Co", "6c", 0, 0, 0.15], ["Co", "6c", 0, 0, 0.25], ["Co", "6c", 0, 0, 0.3498], ["Co", "6c", 0, 0, 0.45], ["Ge", "3b", 0, 0, 0.5], ["Ge", "6c", 0, 0, 0.1], ["Ge", "6c", 0, 0, 0.3002]]}}, "values": {"formation_energy_eV_per_atom": -0.225, "energy_above_hull_meV_per_atom": 3, "cohesive_energy_eV_per_atom": 4.44, "band_gap_eV": 0.0, "states_at_fermi_level_per_eV_per_atom": 0.37, "unenhanced_sommerfeld_coefficient_mJ_per_K2_per_mol_of_atoms": 0.88, "density_g_per_cm3": 8.87, "volume_Å3_per_atom": 11.52, "magnetic_order": "ferromagnetic", "kind_of_order_is_decided_in_this_method": true, "net_moment_μB_per_formula_unit": 25.99, "dimensions_of_bonding": 3, "is_polar": false, "nearest_neighbours_Å": {"Co–Co": 2.4, "Co–Ge": 2.41, "Mn–Co": 2.46}, "neighbours": {"Mn1 and Mn2": "8 Co at 2.46 to 2.52 Å and 6 Ge at 2.82 to 2.85 Å", "Co1": "8 Co (2 at 2.40 and 6 at 2.45 Å) and 6 Ge at 2.88 Å", "Co2": "7 Co (1 at 2.40, 3 at 2.84 and 3 at 2.88 Å), 4 Ge (3 at 2.43 and 1 at 2.53 Å) and 3 Mn at 2.49 Å", "Co3, Co4 and Co6": "4 Mn at 2.46 to 2.47 Å, 4 Ge at 2.41 to 2.47 Å and 6 Co at 2.84 to 2.88 Å", "Co5": "9 Co (3 at 2.45, 3 at 2.79 and 3 at 2.84 Å), 4 Ge (1 at 2.47 and 3 at 2.50 Å) and 1 Mn at 2.52 Å", "Ge1 and Ge2": "8 Co at 2.46 to 2.53 Å and 6 Mn at 2.84 to 2.85 Å", "Ge3": "11 Co (8 at 2.41 to 2.50 and 3 at 2.88 Å) and 3 Mn at 2.82 Å"}, "shortest_distances_of_other_pairs_Å": {"Ge–Ge": 3.99}, "lowest_mixture_of_other_formulas": [{"formula": "Co2MnGe", "space_group": "Fm-3m", "share_of_atoms": 0.8, "formation_energy_eV_per_atom": -0.272, "structure_is_from": "the Materials Project"}, {"formula": "CoGe", "space_group": "Pnma", "share_of_atoms": 0.1, "formation_energy_eV_per_atom": -0.104, "structure_is_by_analogy": true}, {"formula": "Co", "share_of_atoms": 0.1}], "energy_above_that_mixture_meV_per_atom": 3}, "run_times": {"relaxation_and_ground_state": ["The learned potential PET-OMat, first guess at the structure, which DFT may not use (20 atoms): 8 s on 4 vCPUs (Intel Xeon).", "r²SCAN single point, 9 runs (spin-polarised): from 67 s (20 atoms, 49 k-points) to 33 min (40 atoms, 100 k-points, light settings) on 4 vCPUs, summing to 76 min.", "r²SCAN single point, 19 runs (20 atoms, 200 k-points, spin-polarised, light settings): 28 s to 10 min each on 16 vCPUs, summing to 83 min.", "r²SCAN single point, 4 runs (40 atoms, 100 k-points, spin-polarised, light settings): 5.8 to 16 min each on 32 vCPUs (AMD EPYC), summing to 36 min.", "r²SCAN single point, 7 runs (spin-polarised, light settings): from 21 s to 3.8 min (both of those: 40 atoms, 100 k-points) on one H100 GPU, summing to 14 min.", "r²SCAN relaxation (20 atoms, 196 k-points, spin-polarised, 5 steps): 82 s on 4 vCPUs (Intel Xeon 6975P-C).", "r²SCAN relaxation (40 atoms, 100 k-points, spin-polarised, 6 steps): 5 s on one H100 GPU.", "r²SCAN relaxation, 2 runs (spin-polarised, 6 steps): 94 s (40 atoms, 100 k-points) and 4.6 min (80 atoms, 48 k-points) on 16 vCPUs.", "r²SCAN single point, with its SCF unconverged, 20 runs (spin-polarised, light settings): from 2.6 min (20 atoms, 200 k-points) to 26 min (40 atoms, 100 k-points) on 4 vCPUs, summing to 3.3 h.", "r²SCAN single point, with its SCF unconverged (40 atoms, 100 k-points, spin-polarised, light settings): 6.7 min on 16 vCPUs (AMD EPYC).", "r²SCAN single point, 4 runs (spin-polarised, light settings): from 21 s (20 atoms, 200 k-points) to 2.3 min (80 atoms, 100 k-points) on 16 vCPUs, summing to 4.2 min.", "r²SCAN single point, 11 runs (spin-polarised): from 42 s to 7.8 min (both of those: 40 atoms, 100 k-points, light settings) on 4 vCPUs, summing to 25 min.", "r²SCAN single point (20 atoms, 400 k-points, spin-polarised, light settings): 4 s on one H100 GPU.", "r²SCAN single point with band energies (20 atoms, 512 k-points, bands at 111 k-points, spin-polarised): 2.5 min on 4 vCPUs (Intel Xeon 6975P-C).", "Together these used 66 vCPU-hours and 14 min of an H100."]}}